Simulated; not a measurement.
{"formula": "Au2MnAl", "space_group": "Fm-3m", "property": "orbital make-up of the electronic states", "method": {"name": "r²SCAN, with Löwdin's projections of the states", "program": "our DFT code", "known_error": "In our tests on 61 crystals, our DFT code and VASP agreed within 0.05 eV on a centre and 1 point on a share nine times in ten, but another choice of orbitals often changes a share by 10 to 60% of itself, and typically moves a centre by 0.1 eV, or by 0.3 for an early metal's d and 0.7 for a metal's p."}, "notes": ["Our DFT code projects the states on free atoms' orbitals, made orthogonal by Löwdin's method, and our own script averages over energy, so counts and shares are approximate.", "A shell's centre is the mean energy of the middle 80% of its filled states, over all its element's atoms, and its marks are the means around their 10% and 90% points. Its count includes its share of the bonds, so a formally empty shell has one too.", "Energies are from the Fermi level, and states are counted down to −12 eV, or −17 for Al 3p. A shell may have gaps between its marks, so its centre is a mean and needn't be a level. Weight in a distant band can pull a mark far out, and the centre too.", "Densities of states are of both spins, and are converged to about 5%, except beside narrow peaks and in dips. Those at the Fermi level are averaged over about 0.1 eV, so beside a steep edge they take in its tail.", "The rest of the states lies in shells that aren't named, such as most elements' outer s, or in no orbital, as between the atoms. Most metals' empty p shells aren't projected on, so their neighbours' counts and shares take in part of that weight.", "These states are calculated without spin–orbit coupling, which would split Au 5d.", "The remaining notes are on the crystal's structure and ground state.", "r²SCAN can give a metal moments that are too large, or that the real one lacks, and can choose the wrong order."], "structure": {"cell": {"a": 6.366}, "sites": [["Au", "8c", 0.25, 0.25, 0.25], ["Mn", "4a", 0, 0, 0], ["Al", "4b", 0.5, 0.5, 0.5]], "relaxed_in": "r²SCAN", "starting_structure": "a calculated one from the Materials Project"}, "values": {"filled_shells": {"Au 5d": {"electrons_per_atom": 9.6, "centre_eV": -5.53, "lower_mark_eV": -6.9, "upper_mark_eV": -3.6}, "Mn 3d": {"electrons_per_atom": 5.5, "centre_eV": -3.42, "lower_mark_eV": -5.9, "upper_mark_eV": -1.7}, "Al 3p": {"electrons_per_atom": 2.8, "centre_eV": -4.2, "lower_mark_eV": -7.8, "upper_mark_eV": -0.7}}, "states_at_the_fermi_level_per_eV_per_atom": 0.36, "mean_states_per_eV_per_atom_in_ranges_from_the_fermi_level": {"−1.5 to 0 eV": 0.34, "−0.3 to 0 eV": 0.34, "0 to 0.3 eV": 0.34, "0 to 1.5 eV": 0.36}, "shares_at_the_fermi_level_percent": {"Mn 3d": 32, "Al 3p": 28, "Au 5d": 12, "the rest": 29}, "states_at_the_fermi_level_per_eV_per_atom_of_its_element": {"Au 5d": 0.085, "Mn 3d": 0.46, "Al 3p": 0.4}}, "ground_state": {"method": "r²SCAN", "program": "our DFT code", "energy_above_hull_meV_per_atom": 16, "magnetic_order": "ferromagnetic"}, "notes_on_the_results": {"notes": ["Within 1.5 eV of the Fermi level the density of states, per eV and atom and averaged over about 0.1 eV, is highest (0.80) at the upper end of that range. Within 1.5 eV of the Fermi level it is lowest (0.26) at +0.60 eV."]}, "run_times": {"this_property": ["Our DFT code, r²SCAN single point with density of states (4 atoms, 10×10×10 k-mesh, 18×18×18 k-mesh for the density of states, spin-polarised): 13 s on 4 vCPUs (AMD EPYC)."]}}